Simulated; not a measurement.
{"material": "amorphous Cu₆₄La₂₃Ti₁₃", "nominal_atomic_percent": {"Cu": 64.0, "La": 23.0, "Ti": 13.0}, "how_its_cells_were_made": "The learned potential PET-MAD-S 1.6 cooled 6 melts of about 100 atoms (starting temperature 1500 to 1600 K) at 12 to 13 K/ps, with its pressure corrected to DFT's, to 45% of their starting temperature, and then to 300 K in a few ps. VASP, in r²SCAN at one k-point, without spin, then relaxed each glass's atoms and volume at 0 K. So fast a quench leaves more disorder than a real glass has, and the composition may really crystallise or unmix.", "cell": "Number 3 of 6. One cell's values scatter about the glass's.", "atoms_in_the_cell": {"Cu": 63, "La": 23, "Ti": 13}, "structure": {"method": "A learned potential's quench, relaxed in r²SCAN by VASP.", "cubic_cell_side_angstrom": 12.181, "positions_angstrom": {"Cu": [[11.01, 8.28, 8.18], [1.96, 11.41, 2.05], [4.4, 10.0, 10.99], [9.36, 2.23, 6.4], [4.73, 11.08, 5.38], [1.04, 8.34, 6.82], [0.76, 2.53, 4.34], [11.62, 1.2, 5.95], [8.06, 0.07, 8.31], [4.0, 3.84, 5.49], [2.29, 7.3, 0.69], [8.97, 3.75, 2.53], [8.1, 6.22, 5.33], [2.87, 10.18, 6.86], [4.35, 5.62, 0.77], [3.29, 9.51, 1.13], [0.36, 7.32, 2.71], [3.71, 2.01, 9.24], [4.02, 7.39, 2.4], [3.5, 2.94, 1.16], [3.54, 7.54, 10.84], [9.12, 7.97, 11.37], [1.3, 6.61, 4.99], [6.68, 7.0, 7.32], [5.16, 9.01, 7.03], [8.52, 6.23, 3.03], [8.32, 8.57, 6.19], [3.77, 6.16, 4.52], [3.11, 9.14, 9.05], [8.04, 2.49, 8.49], [0.08, 3.12, 7.23], [1.66, 4.36, 5.74], [7.08, 10.72, 6.26], [1.1, 2.85, 0.09], [0.77, 0.14, 4.03], [1.13, 1.6, 2.1], [6.47, 11.58, 11.12], [7.73, 6.34, 9.69], [2.41, 11.71, 9.14], [11.4, 4.63, 12.02], [8.72, 10.27, 4.21], [6.87, 11.78, 3.98], [0.63, 9.31, 1.41], [9.11, 2.29, 0.62], [10.21, 11.45, 9.67], [10.81, 5.68, 2.06], [5.92, 5.26, 5.76], [0.28, 0.22, 8.03], [11.28, 3.08, 1.75], [7.98, 4.39, 6.94], [8.7, 10.46, 11.6], [0.29, 11.83, 10.43], [5.38, 7.8, 9.29], [7.18, 1.84, 2.72], [5.62, 5.91, 10.91], [2.2, 3.95, 8.2], [8.16, 0.07, 1.02], [6.16, 1.51, 9.64], [11.58, 10.41, 3.54], [7.96, 3.64, 4.67], [0.67, 10.88, 5.98], [10.17, 4.22, 7.93], [1.22, 1.88, 9.59]], "La": [[5.09, 11.42, 8.49], [3.78, 1.29, 3.64], [5.49, 11.45, 1.59], [1.72, 4.77, 2.55], [2.66, 4.75, 10.94], [10.06, 11.05, 6.64], [6.17, 8.38, 4.3], [3.36, 6.64, 7.35], [2.44, 1.41, 6.64], [6.15, 2.85, 12.09], [10.89, 7.99, 4.98], [5.62, 4.29, 8.58], [9.86, 1.0, 3.5], [2.35, 9.33, 4.03], [11.34, 11.72, 0.77], [9.57, 8.84, 1.82], [10.76, 4.47, 4.85], [8.46, 5.38, 0.29], [5.79, 4.57, 3.0], [6.44, 1.61, 6.03], [2.95, 0.49, 11.77], [6.1, 8.23, 0.25], [7.93, 9.27, 9.07]], "Ti": [[8.56, 0.88, 10.7], [10.56, 6.34, 10.01], [12.04, 7.14, 0.12], [0.04, 5.95, 7.43], [9.35, 3.68, 10.25], [0.88, 7.35, 9.72], [12.06, 4.05, 9.64], [10.54, 1.67, 8.69], [1.72, 9.44, 11.27], [9.3, 6.57, 7.54], [11.21, 9.17, 10.67], [0.69, 9.99, 8.59], [11.19, 1.98, 11.33]]}}, "density": {"method": "The volume that VASP's r²SCAN gave after the learned potential's quench.", "known_error": "Against 31 measured amorphous metals it was 3% high on average, and its root-mean-square error in a change was 9%.", "g_per_cm3": 7.18}, "resistivity": {"method": "Calculated by the Kubo–Greenwood formula, in r²SCAN without spin, by our plane-wave PAW DFT code, at 500 eV on a shifted 3×3×3 mesh. The formula's delta function is broadened to a half-width of 0.1 eV at 1/e of its height. The conductivity is averaged over the axes. The structure is VASP's relaxed one, with no thermal motion, so the temperature enters only by the Fermi function. Spin–orbit coupling, localisation beyond the cell, and a real sample's impurities, voids and surfaces are left out.", "known_error": "It narrowly missed our bar on 93 measured amorphous metals with under 40% of Mn, Fe and Co. It was about 10% low on average, and the root-mean-square error of the logarithm was 26% (32% among films), against 53% for one constant. By a split made afterwards, the 71 that are based on transition metals give 21% against 28%, with 83% of clearly different pairs in the right order, where our bar is 85%. All ten that measure over 300 µΩ cm came out at 0.4 to 0.7 of that. Only one of the 93 held nitrogen, and none was a boride or phosphide of an early transition metal.", "at_300_k_microohm_cm": 166.0, "at_other_broadenings_microohm_cm": {"0.05 eV": 174.0, "0.2 eV": 165.0, "0.4 eV": 160.0}, "notes_on_the_results": {"cautions": ["Among the checked alloys that were calculated at 100 to 200 µΩ cm, one constant did as well as this method (22%), so a small difference from another such alloy may not be real."]}}, "density_of_states": {"method": "Our sums over the same levels, in r²SCAN without spin, by our plane-wave PAW DFT code, each broadened by exp(−x²/s²) with s = 0.15 eV, and counting both spins.", "known_error": "It wasn't checked against measurements. A measured Sommerfeld coefficient is larger than the bare one, by the electrons' coupling to vibrations and spins.", "at_the_fermi_level_per_ev_and_atom": 0.7}, "run_times": ["r²SCAN ground state and Kubo–Greenwood sums in our DFT code (99 atoms): 461 s on 16 vCPUs (AMD EPYC)."]}